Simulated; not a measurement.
{"material": "amorphous Nb₀.₈Ti₀.₂O₂.₄ on monolayer WS₂", "family": "amorphous insulators on monolayer channels", "design": {"channel": "WS2", "host": "Nb", "guest": "Ti", "share": 0.2, "nitrogen": 0}, "what": "one cell of amorphous Nb₀.₈Ti₀.₂O₂.₄", "formula": "Nb24Ti6O72", "method": "Quenched from the melt with the learned potential PET-MAD, which also gave the vibrations, and relaxed with its cell in r²SCAN (our DFT code). The gap with vibrations is from one snapshot, so its difference from the gap at rest is noisy. A gap is at Γ. It passes over one filled level for every 20 anions, and up to as many empty ones that are spread over fewer than ten atoms. Our DFT code is version 0.2.0, and VASP is version 6.6.1, in our patched build r10. PET-MAD gives forces in two ways, as the gradient of its energy and by a quicker direct prediction, which needn't agree with it. This cell was quenched with the gradient, and the glasses in the method's own check against measurements with the direct forces. The optical permittivity is from r²SCAN in VASP.", "check_against_measurements": {"summary": "This method failed its check, against 20 barriers for holes by photoemission on MoS₂ and WS₂ of one or more layers. A change of insulator was 1.31 eV off (root mean square), where 0.5 was allowed and predicting no change gives 1.28. The values were 1.0 eV off, and the worst, one each of TiO₂ and ZnO, 2.5 eV. Three changes of channel on silica were 0.95 eV off, against 0.57. Six conduction edges by internal photoemission were from 0.4 eV too low to 1.4 eV too high. These figures are from before hydrogen was tethered to the anions in the melt. The channel's gap, which the barrier for electrons subtracts, is unchecked, as are the density, the permittivity and the bonds.", "properties": {}}, "caveats": ["By our own rule, a cell is partly crystallised if its cations' strongest Bragg peak is over half a perfect crystal's. Glassy ones have 0.15 to 0.4 of it, and some lie between.", "The hybrid's gaps of these glasses can miss those of real films by about 2 eV either way. Silica's is 9.9 eV against a measured 8.9 (Afanas'ev and Stesmans, 2000)."], "quench_ps": 13.8, "partly_crystallised": false, "density_g_cm3": 3.327, "optical_permittivity_zz": 3.713, "gap_ev": {"r2scan": 3.423, "hse06": 4.432, "dielectric_dependent_pbe0": 5.368, "dielectric_dependent_pbe0_with_vibrations": 5.224}, "cations": {"Nb": {"anions_around": 5.042, "median_bond_angstrom": 1.916}, "Ti": {"anions_around": 4.833, "median_bond_angstrom": 1.859}}, "largest_force_left_ev_angstrom": 0.029, "structure_from_learned_potential": {"lattice_angstrom": [[12.252, 0.0, 0.0], [0.0, 12.252, 0.0], [0.0, 0.0, 12.252]], "sites_fractional": [["Nb", 0.8009, 0.267, 0.1887], ["O", 0.4064, 0.9062, 0.6401], ["Nb", 0.0744, 0.9339, 0.8137], ["O", 0.6094, 0.5218, 0.2174], ["Ti", 0.4143, 0.3163, 0.4757], ["O", 0.0595, 0.2145, 0.0674], ["O", 0.5726, 0.2365, 0.7815], ["Nb", 0.2288, 0.7144, 0.6279], ["O", 0.4567, 0.3858, 0.6186], ["O", 0.5402, 0.8579, 0.8207], ["O", 0.0048, 0.0239, 0.7212], ["Nb", 0.7555, 0.5108, 0.3057], ["O", 0.1592, 0.3962, 0.7131], ["O", 0.4008, 0.757, 0.162], ["O", 0.7045, 0.1517, 0.1593], ["Nb", 0.7366, 0.0366, 0.6378], ["Ti", 0.3069, 0.0942, 0.3211], ["Nb", 0.2779, 0.9285, 0.5218], ["Nb", 0.2946, 0.7498, 0.048], ["Nb", 0.0954, 0.2871, 0.9527], ["O", 0.2814, 0.0655, 0.6003], ["O", 0.5213, 0.2671, 0.1774], ["O", 0.6994, 0.5485, 0.4353], ["O", 0.5649, 0.9438, 0.1271], ["O", 0.7195, 0.9758, 0.7765], ["O", 0.4197, 0.9743, 0.423], ["O", 0.2224, 0.3759, 0.9862], ["O", 0.7103, 0.3493, 0.2839], ["O", 0.8665, 0.0153, 0.5692], ["Nb", 0.5453, 0.8097, 0.1798], ["O", 0.2237, 0.9805, 0.3883], ["O", 0.8812, 0.4723, 0.3925], ["Ti", 0.9977, 0.1034, 0.5773], ["Nb", 0.2444, 0.1315, 0.7369], ["O", 0.5278, 0.1232, 0.9985], ["O", 0.9459, 0.4378, 0.6172], ["O", 0.0357, 0.9586, 0.963], ["Nb", 0.9413, 0.6791, 0.707], ["Nb", 0.0217, 0.3263, 0.6844], ["O", 0.5993, 0.0661, 0.3167], ["Nb", 0.5032, 0.4151, 0.2239], ["O", 0.7268, 0.3952, 0.5857], ["O", 0.3001, 0.7597, 0.7538], ["Nb", 0.87, 0.4439, 0.0203], ["O", 0.2787, 0.3506, 0.5328], ["O", 0.1864, 0.1674, 0.2717], ["O", 0.6513, 0.6738, 0.8239], ["O", 0.5043, 0.5287, 0.9579], ["O", 0.1614, 0.8078, 0.0971], ["Nb", 0.4646, 0.1943, 0.8703], ["O", 0.3461, 0.4712, 0.8168], ["O", 0.3442, 0.2453, 0.7548], ["O", 0.1637, 0.874, 0.6075], ["O", 0.5525, 0.2529, 0.5126], ["O", 0.93, 0.2265, 0.5949], ["Ti", 0.0471, 0.1244, 0.2882], ["O", 0.0424, 0.0005, 0.2045], ["O", 0.9247, 0.5796, 0.8042], ["O", 0.3036, 0.7688, 0.504], ["Nb", 0.3504, 0.4573, 0.9671], ["Nb", 0.8092, 0.7228, 0.1023], ["O", 0.2863, 0.6092, 0.9983], ["O", 0.5844, 0.826, 0.3281], ["O", 0.2234, 0.9712, 0.7955], ["O", 0.9828, 0.295, 0.8249], ["O", 0.8556, 0.4406, 0.1722], ["O", 0.085, 0.6617, 0.6345], ["O", 0.3465, 0.8407, 0.9463], ["Nb", 0.5459, 0.1171, 0.1513], ["O", 0.7647, 0.8203, 0.9657], ["Nb", 0.5641, 0.9601, 0.4084], ["Nb", 0.7063, 0.8225, 0.8302], ["O", 0.2937, 0.569, 0.6154], ["Nb", 0.6115, 0.3171, 0.6373], ["O", 0.6357, 0.9645, 0.5453], ["Nb", 0.3979, 0.8934, 0.7865], ["O", 0.599, 0.4465, 0.7464], ["O", 0.8669, 0.6119, 0.0275], ["O", 0.1658, 0.1732, 0.8681], ["Ti", 0.8298, 0.4976, 0.5299], ["O", 0.7085, 0.1807, 0.6418], ["O", 0.4279, 0.3151, 0.9526], ["Ti", 0.0422, 0.902, 0.0993], ["O", 0.0328, 0.096, 0.4326], ["O", 0.6448, 0.7271, 0.108], ["O", 0.4045, 0.0773, 0.2057], ["O", 0.7986, 0.6514, 0.2374], ["O", 0.1204, 0.1892, 0.6511], ["O", 0.8202, 0.7877, 0.7384], ["O", 0.0341, 0.7928, 0.7943], ["Nb", 0.6209, 0.5295, 0.8645], ["O", 0.8273, 0.2926, 0.0368], ["O", 0.0117, 0.4284, 0.9835], ["Nb", 0.3055, 0.4277, 0.665], ["O", 0.7401, 0.4647, 0.9317], ["O", 0.3677, 0.193, 0.4053], ["O", 0.4003, 0.0556, 0.8174], ["O", 0.856, 0.6328, 0.5838], ["O", 0.4464, 0.4123, 0.3644], ["O", 0.3943, 0.4577, 0.1332], ["O", 0.9202, 0.8236, 0.1294], ["O", 0.9216, 0.2088, 0.2585]]}, "structure_after_r2scan": {"lattice_angstrom": [[12.209, 0.002, -0.316], [0.002, 12.192, 0.321], [-0.316, 0.321, 12.32]], "sites_fractional": [["Nb", 0.8176, 0.2484, 0.1869], ["O", 0.3944, 0.9164, 0.6408], ["Nb", 0.0683, 0.9389, 0.8184], ["O", 0.6284, 0.4943, 0.2049], ["Ti", 0.4189, 0.3248, 0.4754], ["O", 0.0554, 0.1963, 0.0484], ["O", 0.5739, 0.2218, 0.7883], ["Nb", 0.2205, 0.7207, 0.6211], ["O", 0.4612, 0.4072, 0.6169], ["O", 0.5323, 0.8578, 0.8231], ["O", 0.9835, 0.0291, 0.731], ["Nb", 0.7806, 0.4858, 0.3037], ["O", 0.158, 0.3916, 0.6925], ["O", 0.415, 0.7442, 0.1552], ["O", 0.7104, 0.1396, 0.1637], ["Nb", 0.7289, 0.0488, 0.648], ["Ti", 0.3138, 0.1081, 0.314], ["Nb", 0.2637, 0.9456, 0.519], ["Nb", 0.2972, 0.7411, 0.0465], ["Nb", 0.0954, 0.2785, 0.9413], ["O", 0.2808, 0.0809, 0.5918], ["O", 0.5334, 0.265, 0.1861], ["O", 0.7045, 0.5354, 0.4158], ["O", 0.5642, 0.9432, 0.1415], ["O", 0.7156, 0.9757, 0.7838], ["O", 0.4058, 0.9861, 0.4166], ["O", 0.223, 0.3712, 0.9801], ["O", 0.7475, 0.3251, 0.2926], ["O", 0.8484, 0.0236, 0.5704], ["Nb", 0.5535, 0.8055, 0.1966], ["O", 0.2089, 0.005, 0.3792], ["O", 0.8949, 0.4685, 0.4109], ["Ti", 0.985, 0.1038, 0.5774], ["Nb", 0.2455, 0.136, 0.7306], ["O", 0.5236, 0.1222, 0.0051], ["O", 0.9321, 0.4455, 0.6299], ["O", 0.0434, 0.9549, 0.9681], ["Nb", 0.933, 0.6888, 0.7039], ["Nb", 0.0171, 0.3266, 0.6736], ["O", 0.5979, 0.0638, 0.3256], ["Nb", 0.5069, 0.4107, 0.2221], ["O", 0.7119, 0.4123, 0.5943], ["O", 0.2926, 0.7609, 0.7476], ["Nb", 0.8784, 0.4447, 0.027], ["O", 0.2837, 0.3491, 0.5284], ["O", 0.1854, 0.1799, 0.2651], ["O", 0.6367, 0.6733, 0.7981], ["O", 0.4953, 0.5437, 0.9494], ["O", 0.1684, 0.7927, 0.1034], ["Nb", 0.4616, 0.1955, 0.8717], ["O", 0.3367, 0.4729, 0.8082], ["O", 0.3468, 0.2526, 0.7479], ["O", 0.1505, 0.8872, 0.5944], ["O", 0.5404, 0.2474, 0.5378], ["O", 0.9286, 0.237, 0.5735], ["Ti", 0.0695, 0.099, 0.3009], ["O", 0.0661, 0.984, 0.2077], ["O", 0.9173, 0.5863, 0.8019], ["O", 0.2938, 0.7862, 0.5025], ["Nb", 0.3468, 0.4567, 0.961], ["Nb", 0.8237, 0.7123, 0.1037], ["O", 0.2801, 0.6061, 0.991], ["O", 0.5749, 0.8275, 0.3481], ["O", 0.2142, 0.9741, 0.7823], ["O", 0.9847, 0.2828, 0.8124], ["O", 0.8862, 0.4241, 0.1783], ["O", 0.0745, 0.6741, 0.6329], ["O", 0.3345, 0.8397, 0.9419], ["Nb", 0.5503, 0.1141, 0.1558], ["O", 0.7588, 0.7907, 0.9608], ["Nb", 0.5525, 0.9622, 0.42], ["Nb", 0.6987, 0.8167, 0.824], ["O", 0.2813, 0.5753, 0.6049], ["Nb", 0.6097, 0.3232, 0.6527], ["O", 0.6165, 0.9846, 0.5602], ["Nb", 0.3891, 0.8957, 0.7864], ["O", 0.6024, 0.4295, 0.7733], ["O", 0.8993, 0.6106, 0.0365], ["O", 0.1775, 0.1731, 0.8629], ["Ti", 0.8195, 0.5082, 0.5317], ["O", 0.7202, 0.1958, 0.6589], ["O", 0.4348, 0.3213, 0.9452], ["Ti", 0.0524, 0.8915, 0.1043], ["O", 0.03, 0.0844, 0.4446], ["O", 0.6626, 0.7333, 0.1379], ["O", 0.4038, 0.0845, 0.2016], ["O", 0.8227, 0.6263, 0.2339], ["O", 0.1113, 0.1811, 0.6513], ["O", 0.8101, 0.7929, 0.7317], ["O", 0.0274, 0.7995, 0.7934], ["Nb", 0.6157, 0.5358, 0.8697], ["O", 0.8191, 0.2961, 0.0367], ["O", 0.0081, 0.4164, 0.971], ["Nb", 0.3076, 0.4313, 0.6572], ["O", 0.7354, 0.4968, 0.9618], ["O", 0.3777, 0.2112, 0.3881], ["O", 0.3929, 0.0574, 0.8189], ["O", 0.8441, 0.6437, 0.578], ["O", 0.462, 0.4213, 0.3643], ["O", 0.3976, 0.4555, 0.1234], ["O", 0.9233, 0.8217, 0.1348], ["O", 0.9409, 0.177, 0.2481]]}, "run_times": ["r²SCAN and HSE06 on the channel in our DFT code, 2 runs (3 to 12 atoms): 22 to 28 s each on 16 vCPUs (AMD EPYC, Intel Xeon).", "melt and quench of the film with PET-MAD, 16 runs (114 atoms): 836 to 2,286 s each on 4 vCPUs (AMD EPYC, Intel Xeon).", "relaxation of the sheet on the film with PET-MAD and D3, 16 runs (150 atoms): 235 to 990 s each on 4 vCPUs (AMD EPYC, Intel Xeon).", "r²SCAN+rVV10 relaxation of the stack in our DFT code, 16 runs (150 atoms): 60 to 110 s each on 16 vCPUs (AMD EPYC).", "melt, quench and vibrations of the glass with PET-MAD, on its energy's gradient, 6 runs (102 atoms): 1,622 to 1,742 s each on 4 vCPUs (Intel Xeon).", "r²SCAN relaxation of the glass in our DFT code, 6 runs (102 atoms): 214 to 2,895 s each on 16 vCPUs (AMD EPYC, Intel Xeon).", "levels of the glass in our DFT code, once with HSE06 and twice with dielectric-dependent PBE0, 6 runs (102 atoms): 273 to 605 s each on 16 vCPUs (AMD EPYC, Intel Xeon)."]}